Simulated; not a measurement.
{"formula": "InS", "space_group": "Pnnm", "property": "band gap", "method": {"name": "HSE06, without phonons or spin–orbit coupling, but for the values that name the coupling", "program": "dft", "known_error": "In our tests on 150 semiconductors to which it gave 1 to 4 eV, HSE06 missed the measured gap by 0.3 eV on average, and was up to about 1 eV too narrow in ionic ones."}, "notes": ["HSE06's band edges were sought on its k-mesh, at points where the ground state's bands lie at or near their edges, and where its own levels pointed to a narrower gap. So a place that symmetry doesn't fix is usually taken from those bands, and is only rough.", "Coordinates of k are in the reciprocal axes of the conventional cell."], "structure": {"cell": {"a": 4.707, "b": 10.658, "c": 3.963}, "sites": [["In", "4g", 0.124, 0.1194, 0], ["S", "4g", 0.042, 0.6553, 0]], "relaxed_in": "r²SCAN", "starting_structure": "a calculated one from the Materials Project"}, "values": {"band_gap_eV": 2.21, "gap_type": "indirect", "valence_top_at": "near k = (0.34, 0, 0)", "conduction_bottom_at": "near k = (0, 0.28, 0)", "least_direct_gap_eV": 2.55, "least_direct_gap_at": "near k = (0, 0.22, 0)", "band_gap_with_spin_orbit_eV": 2.21}, "measured": ["The measured band gap is 1.9 eV, an indirect gap, at room temperature, by optical measurements, on a single crystal, taken here to be of the form with space group Pnnm (quoted by Kushwaha et al., arXiv:1309.7485, 2013).", "The measured least direct gap is 2.58 eV, at 10 K, by electroreflectance, on a single crystal (quoted by Kushwaha et al., arXiv:1309.7485, 2013).", "A measured gap includes the effects of vibrations and of spin–orbit coupling, which usually narrow it, and an optical one is lower again by the exciton's binding. Where the gap is indirect, a value that isn't said to be direct or indirect may be the lowest direct gap.", "Measured: band gap 1.9 eV (orthorhombic).", "Measured: band gap 2.07 eV (β, orthorhombic, indirect).", "Measured: smallest direct gap 2.58 eV (orthorhombic, single crystal, 10 K, optical absorption)."], "ground_state": {"method": "r²SCAN", "program": "dft", "energy_above_hull_meV_per_atom": 0, "band_gap_eV": 1.79, "magnetic_order": "none"}, "notes_on_the_results": {"notes": ["Spin–orbit coupling doesn't change the gap in r²SCAN on this structure, and so is taken not to change HSE06's.", "The remaining notes are on the crystal's structure and ground state.", "The crystal's relaxation began in space group P2_1/c with 8 atoms in the primitive cell, and ended within 0.03 Å of the higher symmetry of space group Pnnm."]}, "run_times": {"this_property": ["HSE06 single point with band energies (8 atoms, 64 k-points, bands at 6 k-points): 41 s on 16 vCPUs (AMD EPYC).", "r²SCAN+SOC single point with band energies (8 atoms, 48 k-points, with a search for the band edges): 75 s on 16 vCPUs (AMD EPYC).", "Together these used 31 vCPU-minutes.", "Of these, the runs added for a study of the band edges with spin–orbit coupling used 20 vCPU-minutes."]}}